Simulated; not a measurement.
{"molecule": "Ga(OEt)2", "what": "The cross section and rate for the ionisation of diethoxogallium by electrons, with its polarisability, in the gas", "formula": "C4H10GaO2", "ligands": {"OEt": "ethoxo"}, "about": "Each species is calculated as one molecule in vacuum, in its lowest form found. Molecules are chosen to fill series, and some have never been made.", "series": ["The ions of M(OEt)2, in the gas", "The ions of Ga(OEt)X, in the gas", "The ions of GaX2, in the gas", "The ions of GaH₂₋ₙ(OEt)ₙ, in the gas", "The ions of GaMe₂₋ₙ(OEt)ₙ, in the gas", "The ions of GaCl₂₋ₙ(OEt)ₙ, in the gas", "The ions of Ga(OEt)ₙ, in the gas"], "method": {"structure": "The lowest form found of the neutral, a doublet, from starts that the learned potential OrbMol-v2 proposed. It was relaxed in ωB97X-D3(BJ), in PySCF.", "cross_section": "The binary-encounter-Bethe (BEB) model of Kim and Rudd (Phys. Rev. A 50, 3954), a formula with no fitted constant, on the binding and kinetic energies of Hartree–Fock orbitals from PySCF 2.15.1. Those are in def2-TZVP. The level with the largest share (99%) of the orbital that ωB97X-D3(BJ)'s ion lacks is moved to ωB97M-V's vertical ionisation energy, as is any that lies above that, and the others keep Hartree–Fock's energies, which are often too deep. The rates depend strongly on those levels, so they're rougher than the peak. It's the total over all the ions that a collision gives, but leaves out excitation followed by autoionisation. Orbitals of like energies are listed together. Atoms beyond Ne have that basis uncontracted, and SBKJC core potentials, after Huo and Kim (Chem. Phys. Lett. 319, 576). Ionisation from those cores is left out.", "on_G₀W₀'s_levels": "The same sum, on ωB97X-D3(BJ)'s orbitals in that basis, with their binding energies from PySCF's G₀W₀ (density-fitted, by analytic continuation), and with no level moved. Each estimates a band of the photoelectron spectrum, without spin–orbit coupling, though beyond about 20 eV a real band often breaks up into satellites. Levels that DFT puts deeper than 40 eV only keep DFT's energies, and are marked so. A level's make-up is Löwdin's, in the free atoms' orbitals. Each spin has levels of its own, which only roughly stand for the ion's multiplets.", "dipole_and_polarisability": "ωB97M-V without its VV10 term, in PySCF, with all electrons in x2c-TZVPPall and diffuse functions. The polarisability is the electronic part alone, from the dipole in small static fields."}, "checks_against_measurements": ["On 13 measured peak cross sections of main-group molecules (etchants, CO2 and halides of Si, Ga, Ge and Sn), BEB on Hartree–Fock's levels is off by a mean of 1.54 Å² (20.6%), and it misses the limits that were set beforehand (20% in values, 50% in their differences, and 85% of those with the right sign). Its mean signed error is -9.8%, and its largest is 3.71 Å². Its differences between related molecules are 38% off, and 10 of the 11 that are clearly not zero have the right sign. On those 13, BEB on G₀W₀'s levels is off by 22.7%, and misses the limits too. On 7 more (alcohols, oxides of nitrogen and C2H2), which are too few to judge, the two are off by 12.5% and 20.6%, or 16.1% and 19.5% with a rough value for SiMe4.", "The rates, and the cross sections away from the peak, aren't checked.", "On 240 measured photoelectron bands up to 20 eV, of 50 small closed-shell molecules with no metal (matched in order), G₀W₀ is off by a mean of 0.24 eV (1.6%) and at most 1.0 eV, which passes the limit of 3% that was set beforehand. On 58 measured first bands of closed shells, many with heavy atoms, G₀W₀ is off by a mean of 0.15 eV (1.3%) and at most 0.5 eV, which passes the limit of 3% that was set beforehand. Radicals' aren't checked.", "On 16 measured polarisabilities (of hydrides, halides, three metallocenes and OsO4), ωB97M-V is off by a mean of 0.31 Å³ (3.6%), which passes the limit of 6% that was set beforehand, as do its trends. It had no case like this one, so this counts as unchecked."], "vertical_ionisation_energy_eV": {"ωB97M-V": 8.19, "PBE0-D3(BJ)": 8.05, "r²SCAN-D4": 7.98, "B2GP-PLYP-D3(BJ)": 8.0, "CCSD(T)": 8.05}, "Hartree–Fock_orbitals_[binding_eV,kinetic_eV,electrons]": [[9.2, 36.4, 1, "moved to the ionisation energy"], [11.4, 50.5, 1], [11.5, 56.8, 2], [11.9, 49.2, 3], [12.1, 47.4, 1], [12.7, 36.7, 1], [14.1, 35.5, 5], [14.4, 32.1, 1], [14.5, 35.7, 2], [15.4, 47.1, 2], [15.9, 39.2, 2], [16.6, 38.9, 2], [17.0, 35.6, 2], [17.3, 29.0, 1], [17.6, 34.0, 2], [18.2, 37.7, 1], [22.5, 40.7, 4], [27.1, 43.1, 4], [32.1, 341.7, 10], [35.8, 91.5, 2], [35.9, 83.0, 2], [123.4, 166.7, 6], [179.3, 88.5, 2], [306.0, 436.0, 8], [558.6, 794.5, 4]], "BEB_cross_section_Å²": {"10 eV": 0.181, "12 eV": 0.436, "15 eV": 1.62, "20 eV": 4.84, "30 eV": 10.0, "50 eV": 14.8, "70 eV": 16.1, "100 eV": 16.1, "200 eV": 13.3, "500 eV": 8.18, "1000 eV": 5.09}, "its_peak": {"eV": 83, "Å²": 16.3}, "BEB_rate_coefficient_for_Maxwellian_electrons_m³_per_s": {"kT = 2 eV": {"value": 3.3e-16, "with_the_methods'_highest_and_lowest_ionisation_energies": [3.3e-16, 3.6e-16]}, "kT = 3 eV": {"value": 2.6e-15, "with_the_methods'_highest_and_lowest_ionisation_energies": [2.6e-15, 2.7e-15]}, "kT = 5 eV": {"value": 1.8e-14, "with_the_methods'_highest_and_lowest_ionisation_energies": [1.8e-14, 1.8e-14]}, "kT = 10 eV": {"value": 9.9e-14, "with_the_methods'_highest_and_lowest_ionisation_energies": [9.9e-14, 1e-13]}}, "on_G₀W₀'s_levels": {"G₀W₀_levels_[binding_eV,kinetic_eV,electrons,make-up]": [[8.3, 44.0, 1, "37% Ga 4s, 34% O 2p"], [10.1, 61.7, 2, "76% O 2p"], [10.3, 53.4, 1, "62% O 2p, 20% H 1s"], [10.6, 53.5, 2, "62% O 2p"], [10.9, 52.8, 1, "55% O 2p"], [11.1, 46.8, 1, "41% O 2p, 21% H 1s"], [11.8, 39.7, 1, "26% H 1s, 25% O 2p"], [13.3, 36.7, 5, "44% C 2p, 33% H 1s"], [13.6, 33.3, 3, "51% C 2p, 31% H 1s"], [14.1, 48.3, 2, "52% C 2p, 34% O 2p"], [14.6, 37.7, 2, "56% C 2p, 20% O 2p"], [15.3, 40.9, 2, "48% C 2p, 26% O 2p"], [15.8, 34.5, 2, "50% C 2p, 21% O 2p"], [16.2, 30.8, 2, "55% C 2p, 22% H 1s"], [16.5, 38.1, 2, "38% C 2p, 31% O 2p"], [20.1, 47.6, 2, "32% H 1s, 31% C 2s"], [20.3, 42.3, 2, "30% C 2s, 29% H 1s"], [23.8, 70.3, 2, "46% C 2s, 25% H 1s"], [23.9, 55.8, 2, "48% C 2s, 25% H 1s"], [26.2, 305.5, 1, "85% Ga 3d"], [26.3, 342.0, 9, "96% Ga 3d"], [30.2, 75.6, 4, "62% O 2s"], [105.2, 165.5, 6, "100% Ga 3p", "DFT's"], [156.1, 87.9, 2, "100% Ga 3s", "DFT's"], [280.0, 435.5, 8, "99% C 1s", "DFT's"], [522.5, 793.9, 4, "100% O 1s", "DFT's"]], "BEB_cross_section_Å²": {"10 eV": 0.148, "12 eV": 0.758, "15 eV": 2.41, "20 eV": 6.29, "30 eV": 12.0, "50 eV": 17.1, "70 eV": 18.4, "100 eV": 18.2, "200 eV": 15.0, "500 eV": 9.2, "1000 eV": 5.72}, "its_peak": {"eV": 80, "Å²": 18.5}, "BEB_rate_coefficient_for_Maxwellian_electrons_m³_per_s": {"kT = 2 eV": 4.4e-16, "kT = 3 eV": 3.5e-15, "kT = 5 eV": 2.3e-14, "kT = 10 eV": 1.2e-13}, "agreement": "Its first level, at 8.27 eV, is 1% above ωB97M-V's vertical ionisation energy. Its peak is 14% above that on Hartree–Fock's levels, and its rate at kT = 3 eV is 36% above theirs."}, "in_ωB97M-V": {"dipole_moment_D": 2.23, "mean_polarisability_Å³": 14.3}, "atoms_in_ωB97X-D3(BJ)_Å": "Ga 0.000 0.000 0.000; C 2.138 1.280 2.409; C 2.552 0.531 1.150; O 1.641 0.729 0.083; H 2.017 2.353 2.196; H 1.178 0.896 2.795; H 2.893 1.164 3.204; H 3.535 0.897 0.803; H 2.675 -0.545 1.374; C -2.117 -1.252 -2.442; C -2.215 0.120 -1.790; O -0.949 0.618 -1.395; H -3.103 -1.590 -2.801; H -1.741 -2.001 -1.724; H -1.425 -1.221 -3.298; H -2.636 0.846 -2.507; H -2.913 0.080 -0.932", "run_times": ["ωB97X-D3(BJ) relaxations of a neutral species, with its vibrations, and its single points in four functionals and with spin–orbit coupling, and its ions at that structure, its Hartree–Fock orbitals and its dipole in small fields, in PySCF (17 atoms): 636 s on 8 vCPUs (AMD EPYC).", "ωB97X-D3(BJ) single points of a neutral and its cation, with the neutral's Hartree–Fock orbitals and G0W0 levels, in PySCF (17 atoms): 179 s on 8 vCPUs (Intel Xeon)."]}